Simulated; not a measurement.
{"formula": "MnV2O4", "space_group": "Fd-3m", "property": "relaxed structure and ground state", "method": {"name": "PBE0", "program": "dft", "in_general": "The crystal is relaxed with density functional theory in a plane-wave PAW code, using PBE0, a hybrid functional with a quarter of exact exchange, with spin. DFT starts from a learned potential's guess (PET-MAD or PET-OMat) where that lies near the starting structure, and from the starting structure too where the guess goes far. A few collinear magnetic orders are tried wherever a moment survives, and the relaxation keeps the starting symmetry unless such an order lowers it. All this is at 0 K, for perfectly ordered crystals, without zero-point energy, spin–orbit coupling, a Hubbard U or long-range dispersion forces. Here r²SCAN relaxes each crystal first and searches its magnetic orders. PBE0 then relaxes it again on a coarser k-mesh, and its energy is corrected to the usual mesh by the change that r²SCAN shows between the two. In HSE06, where we tested it, that leaves an error of about 2 meV per atom in an insulator, and up to 20 in a metal. Where both functionals give a crystal no moments and a gap of over 0.15 eV, and r²SCAN shows that the coarser mesh displaces its structure, that is corrected in the same way."}, "structure": {"origin_choice": 2, "cell": {"a": 8.51}, "sites": [["Mn", "8a", 0.125, 0.125, 0.125], ["V", "16d", 0.5, 0.5, 0.5], ["O", "32e", 0.2631, 0.2631, 0.2631]], "relaxed_in": "PBE0", "starting_structure": "a measured one from the Crystallography Open Database", "before_relaxation": {"space_group": "Fd-3m", "origin_choice": 2, "cell": {"a": 8.52}, "sites": [["Mn", "8a", 0.125, 0.125, 0.125], ["V", "16d", 0.5, 0.5, 0.5], ["O", "32e", 0.2633, 0.2633, 0.2633]]}}, "values": {"volume_Å3_per_atom": 11.0, "density_g_per_cm3": 4.76, "band_gap_eV": 3.28, "least_direct_gap_eV": 3.48, "magnetic_order": "ferrimagnetic", "net_spin_moment_μB_per_formula_unit": 3.0, "largest_atomic_spin_moment_μB": 4.03}, "measured": ["Measured at an unlisted temperature: a = 8.520 Å (Comptes Rendus Hebdomadaires des Seances de l'Academie des Sciences 255, 2244, 1962; COD 9014940). The relaxed volume is 0.3% smaller. In the measured cell, the relaxed fractional coordinates put every atom within 0.01 Å of its measured place."], "notes_on_the_results": {"notes": ["Relaxed MnV₂O₄: space group Fd-3m, 14 atoms in the primitive cell, 11.00 Å³ per atom, 4.76 g/cm³", "Neighbours: Mn has 4 O at 2.03 Å [MnO₄ tetrahedron]. V has 6 O at 2.02 Å [VO₆ octahedron, angles 84 to 96°]. O has 3 V at 2.02 Å and 1 Mn at 2.03 Å. The shortest V–V distance is 3.01 Å, Mn–V 3.53 Å and Mn–Mn 3.68 Å.", "Formation energy: −2.623 eV per atom, from antiferromagnetic δ-Mn (space group Im-3m, not its usual form), bcc V (space group Im-3m) and O₂ molecules.", "Magnetism: undecided, since the states that were compared may fill their orbitals differently. The results here are for the one that ends lowest, which is ferrimagnetic, with a net moment of 3.00 μB per formula unit (μ₀M = 0.454 T). That doubt is from r²SCAN's search. Spins are opposed in half of the V–V pairs at 3.01 Å and in 3/4 of the Mn–V pairs at 3.53 Å. The moments within atomic spheres, whose radii are about 0.4 of each atom's shortest bond and so grow with it, are Mn 4.03; V 1.56 and −1.51; O 0.02 μB. r²SCAN searched the magnetic orders from 11 collinear starts, and its best with opposed spins was then relaxed in PBE0, as were parallel spins. In PBE0 it lies 33 meV per Mn or V atom below them.", "This order shifts atoms by up to 0.02 Å, which is averaged out in the structure above. Before that averaging, Mn has 4 O (3 at 2.03 and 1 at 2.06 Å).", "r²SCAN had relaxed the crystal to 10.85 Å³ per atom.", "Band gap (PBE0): 3.28 eV, indirect. Both edges belong to the minority spin. The least direct gap within one spin is 3.48 eV, at L. On this structure r²SCAN's gap is 0.24 eV, from L to a point near k = (0.72, 0.56, 0.13), and its least direct gap within one spin is 0.51 eV. Here k is in the reciprocal axes of the conventional cell."]}, "run_times": {"this_calculation": ["r²SCAN single point, 11 runs (14 atoms, spin-polarised): from 4 s (4×4×4 k-mesh) to 29 s (6×6×6 k-mesh) on 4 vCPUs, summing to 1.7 min.", "r²SCAN single point, 3 runs (spin-polarised): from 10 s (14 atoms, 6×6×6 k-mesh) to 52 s (28 atoms, 64 k-points, light settings) on 16 vCPUs, summing to 1.7 min.", "r²SCAN relaxation, 3 runs (spin-polarised): from 6 s (14 atoms, 5×5×5 k-mesh, 5 steps) to 38 s (28 atoms, 64 k-points, 8 steps) on 16 vCPUs (AMD EPYC), summing to 51 s.", "r²SCAN single point, 6 runs (spin-polarised, light settings): from 16 s (14 atoms, 5×5×5 k-mesh) to 59 s (28 atoms, 64 k-points) on 4 vCPUs, summing to 2.8 min.", "r²SCAN single point (28 atoms, 64 k-points, spin-polarised, light settings): 19 s on 16 vCPUs (AMD EPYC).", "PBE0 single point, 2 runs (14 atoms, 4×4×4 k-mesh, spin-polarised): 23 s each on 16 vCPUs (AMD EPYC).", "PBEsol+U single point, 2 runs (14 atoms, 16 k-points, spin-polarised): 6 to 10 s each on 4 vCPUs (Intel Xeon).", "PBEsol+U search for the lowest filling of the orbitals, 2 runs (14 atoms, 16 k-points, spin-polarised, light settings): 1.9 to 2.2 min each on 4 vCPUs (Intel Xeon).", "PBEsol+U single point, 4 runs (14 atoms, 16 k-points, spin-polarised): 5 to 37 s each on 4 vCPUs, summing to 82 s.", "PBE0 single point, 3 runs (14 atoms, 4×4×4 k-mesh, spin-polarised): 51 s to 5.6 min each on 16 vCPUs, summing to 9.5 min.", "PBE0 relaxation (14 atoms, 4×4×4 k-mesh, spin-polarised, 7 steps): 1.8 min on 16 vCPUs (AMD EPYC).", "PBE0 relaxation (14 atoms, 4×4×4 k-mesh, spin-polarised, 8 steps): 30 min on 16 vCPUs (Intel Xeon).", "r²SCAN single point with band energies, 2 runs (14 atoms, 6×6×6 k-mesh, spin-polarised): 7 s (bands at 36 k-points) and 9 s (bands at 102 k-points) on 16 vCPUs (AMD EPYC).", "r²SCAN single point with band energies (14 atoms, 6×6×6 k-mesh, bands at 11 k-points, spin-polarised): 14 s on 4 vCPUs (AMD EPYC).", "PBE0 single point with band energies (14 atoms, 4×4×4 k-mesh, bands at 1 k-point, spin-polarised): 34 s on 16 vCPUs (AMD EPYC).", "Together these used 13 vCPU-hours."]}}